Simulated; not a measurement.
{"series": "Al on Zn in Zn₂SnO₄", "what_changes": "the dopant's concentration, and with it the shape of its ordered array", "about": "These values are gathered from the members' own records, and the series may have further members that aren't given here. A pair of members is compared in the methods that have both. The methods disagree on it if two put it in opposite orders, each by more than any stated margin, and it's otherwise too close to tell if one is within that margin. Signs are counted likewise. A percentage is null where the mean size is within the margin. Agreement between methods doesn't show that they're right.", "quantities": [{"quantity": "free electrons for each dopant, with holes negative", "methods_and_checks": ["Plane-wave PAW calculations in VASP 6.6.1 (our patched build) of ordered supercells with the undoped lattice, on r²SCAN's structures (with rVV10 in a layered host), with no spin–orbit coupling. Our own script unfolds their bands onto the host's."], "members": [{"member": "3.12% of the Zn sites (7.7×10²⁰ cm⁻³)", "note": "It takes the site Zn 4a, beside 6 O.", "r²SCAN": 1.0, "TASK": 1.0, "LAK": 1.0}, {"member": "6.25% of the Zn sites (1.5×10²¹ cm⁻³)", "note": "It takes the site Zn 4a, beside 6 O.", "HSE06": 1.0, "r²SCAN": 1.0, "TASK": 1.0, "LAK": 1.0}, {"member": "12.5% of the Zn sites (3.1×10²¹ cm⁻³)", "note": "It takes the site Zn 4a, beside 6 O. In HSE06, r²SCAN, TASK and LAK a band edge isn't well defined.", "HSE06": 1.0, "r²SCAN": 1.0, "TASK": 1.0, "LAK": 1.0}], "agreement": {"margin": 0.15, "all methods": {"on_each_member's_sign": {"agree": 3, "disagree": 0}, "on_each_pair's_order": {"agree": 0, "disagree": 0, "too_close_to_tell": 3}}, "TASK against r²SCAN": {"on_each_member's_sign": {"agree": 3, "disagree": 0}, "on_each_pair's_order": {"agree": 0, "disagree": 0, "too_close_to_tell": 3}, "mean_difference": 0.0, "mean_absolute_difference_as_percent_of_the_mean_size": 0.0, "mean_absolute_difference_in_changes_between_members_as_percent_of_their_mean_size": null}, "LAK against r²SCAN": {"on_each_member's_sign": {"agree": 3, "disagree": 0}, "on_each_pair's_order": {"agree": 0, "disagree": 0, "too_close_to_tell": 3}, "mean_difference": 0.0, "mean_absolute_difference_as_percent_of_the_mean_size": 0.0, "mean_absolute_difference_in_changes_between_members_as_percent_of_their_mean_size": null}, "HSE06 against r²SCAN": {"on_each_member's_sign": {"agree": 2, "disagree": 0}, "on_each_pair's_order": {"agree": 0, "disagree": 0, "too_close_to_tell": 1}, "mean_difference": 0.0, "mean_absolute_difference_as_percent_of_the_mean_size": 0.0, "mean_absolute_difference_in_changes_between_members_as_percent_of_their_mean_size": null}}}, {"quantity": "the change in the gap between the host's band edges, at the undoped lattice, in eV", "methods_and_checks": ["Plane-wave PAW calculations in VASP 6.6.1 (our patched build) of ordered supercells with the undoped lattice, on r²SCAN's structures (with rVV10 in a layered host), with no spin–orbit coupling. Our own script unfolds their bands onto the host's. None of these functionals has the carriers' dynamical screening, which narrows a real doped crystal's gap, and only the hybrid has part of their exchange. The gap's narrowing by carriers missed our check: for Si in β-Ga₂O₃ and Zn in GaAs, HSE06 gave only about 12% of that inferred from measurements, and the meta-GGAs about 5%. It missed our check on the differences between one host's dopants. The array's shape matters. For 147 dopants in two shapes of cell, scaled to one concentration, r²SCAN's change of gap differed by a median of 0.012 eV (28% of it), and for one in ten by over 0.04 eV, or more than its own size. The edges are the host's own, at 0.56 of the way from Γ to Z and at Γ, and each is the mean of any states that the dopant splits, at one k-point of the cell. Its own states, a split-off one or another valley may lie further into the gap."], "members": [{"member": "3.12% of the Zn sites (7.7×10²⁰ cm⁻³)", "note": "It takes the site Zn 4a, beside 6 O.", "r²SCAN": -0.031, "TASK": -0.05, "LAK": -0.03}, {"member": "6.25% of the Zn sites (1.5×10²¹ cm⁻³)", "note": "It takes the site Zn 4a, beside 6 O.", "HSE06": -0.172, "r²SCAN": -0.002, "TASK": -0.033, "LAK": 0.001}, {"member": "12.5% of the Zn sites (3.1×10²¹ cm⁻³)", "note": "It takes the site Zn 4a, beside 6 O. In HSE06, r²SCAN, TASK and LAK a band edge isn't well defined."}], "agreement": {"margin": 0.01, "all methods": {"on_each_member's_sign": {"agree": 1, "disagree": 0, "too_close_to_tell": 1}, "on_each_pair's_order": {"agree": 1, "disagree": 0}}, "TASK against r²SCAN": {"on_each_member's_sign": {"agree": 1, "disagree": 0, "too_close_to_tell": 1}, "on_each_pair's_order": {"agree": 1, "disagree": 0}, "mean_difference": -0.025, "mean_absolute_difference_as_percent_of_the_mean_size": 151.5, "mean_absolute_difference_in_changes_between_members_as_percent_of_their_mean_size": 41.4}, "LAK against r²SCAN": {"on_each_member's_sign": {"agree": 1, "disagree": 0, "too_close_to_tell": 1}, "on_each_pair's_order": {"agree": 1, "disagree": 0}, "mean_difference": 0.002, "mean_absolute_difference_as_percent_of_the_mean_size": 12.1, "mean_absolute_difference_in_changes_between_members_as_percent_of_their_mean_size": 6.9}}}, {"quantity": "the change in the gap once the lattice is free, in eV", "methods_and_checks": ["Plane-wave PAW calculations in VASP 6.6.1 (our patched build) of ordered supercells with the undoped lattice, on r²SCAN's structures (with rVV10 in a layered host), with no spin–orbit coupling. Our own script unfolds their bands onto the host's. None of these functionals has the carriers' dynamical screening, which narrows a real doped crystal's gap, and only the hybrid has part of their exchange. The gap's narrowing by carriers missed our check: for Si in β-Ga₂O₃ and Zn in GaAs, HSE06 gave only about 12% of that inferred from measurements, and the meta-GGAs about 5%. It missed our check on the differences between one host's dopants. The array's shape matters. For 147 dopants in two shapes of cell, scaled to one concentration, r²SCAN's change of gap differed by a median of 0.012 eV (28% of it), and for one in ten by over 0.04 eV, or more than its own size. The edges are the host's own, at 0.56 of the way from Γ to Z and at Γ, and each is the mean of any states that the dopant splits, at one k-point of the cell. Its own states, a split-off one or another valley may lie further into the gap. To that is added the undoped host's change of gap, in r²SCAN, under the strain that would free the doped cell."], "members": [{"member": "3.12% of the Zn sites (7.7×10²⁰ cm⁻³)", "note": "It takes the site Zn 4a, beside 6 O.", "r²SCAN": -0.032, "TASK": -0.052, "LAK": -0.032}, {"member": "6.25% of the Zn sites (1.5×10²¹ cm⁻³)", "note": "It takes the site Zn 4a, beside 6 O.", "HSE06": -0.176, "r²SCAN": -0.006, "TASK": -0.037, "LAK": -0.003}, {"member": "12.5% of the Zn sites (3.1×10²¹ cm⁻³)", "note": "It takes the site Zn 4a, beside 6 O. In HSE06, r²SCAN, TASK and LAK a band edge isn't well defined."}], "agreement": {"margin": 0.01, "all methods": {"on_each_member's_sign": {"agree": 1, "disagree": 0, "too_close_to_tell": 1}, "on_each_pair's_order": {"agree": 1, "disagree": 0}}, "TASK against r²SCAN": {"on_each_member's_sign": {"agree": 1, "disagree": 0, "too_close_to_tell": 1}, "on_each_pair's_order": {"agree": 1, "disagree": 0}, "mean_difference": -0.0255, "mean_absolute_difference_as_percent_of_the_mean_size": 134.2, "mean_absolute_difference_in_changes_between_members_as_percent_of_their_mean_size": 42.3}, "LAK against r²SCAN": {"on_each_member's_sign": {"agree": 1, "disagree": 0, "too_close_to_tell": 1}, "on_each_pair's_order": {"agree": 1, "disagree": 0}, "mean_difference": 0.0015, "mean_absolute_difference_as_percent_of_the_mean_size": 7.9, "mean_absolute_difference_in_changes_between_members_as_percent_of_their_mean_size": 11.5}}}, {"quantity": "the Fermi level's depth into the conduction band, in eV", "methods_and_checks": ["Plane-wave PAW calculations in VASP 6.6.1 (our patched build) of ordered supercells with the undoped lattice, on r²SCAN's structures (with rVV10 in a layered host), with no spin–orbit coupling. Our own script unfolds their bands onto the host's. The rise of the absorption edge, or of the Fermi level over the valence edge, missed our check: for 10 donors in oxides and GaN, HSE06's was always above the measured one, by a median of 0.24 eV, or 82%, and the meta-GGAs' by 0.23 to 0.29 eV. It had the right order in 39 of the 41 pairs of one lab's samples that differ by over 0.05 eV. Between two shapes of cell, for 120 donors and acceptors in r²SCAN, the dopant's effect on the Fermi level differed by a median of 0.006 eV (2% of its depth), and for one in ten by over 0.04 eV (9%). Its effect on the mass differed by under 4% of the mass for nine in ten."], "members": [{"member": "3.12% of the Zn sites (7.7×10²⁰ cm⁻³)", "note": "It takes the site Zn 4a, beside 6 O.", "r²SCAN": 0.96, "TASK": 0.882, "LAK": 0.939}, {"member": "6.25% of the Zn sites (1.5×10²¹ cm⁻³)", "note": "It takes the site Zn 4a, beside 6 O.", "HSE06": 1.411, "r²SCAN": 1.36, "TASK": 1.265, "LAK": 1.342}, {"member": "12.5% of the Zn sites (3.1×10²¹ cm⁻³)", "note": "It takes the site Zn 4a, beside 6 O. In HSE06, r²SCAN, TASK and LAK a band edge isn't well defined.", "HSE06": 1.973, "r²SCAN": 1.851, "TASK": 1.742, "LAK": 1.84}], "agreement": {"margin": 0.03, "all methods": {"on_each_member's_sign": {"agree": 3, "disagree": 0}, "on_each_pair's_order": {"agree": 3, "disagree": 0}}, "TASK against r²SCAN": {"on_each_member's_sign": {"agree": 3, "disagree": 0}, "on_each_pair's_order": {"agree": 3, "disagree": 0}, "mean_difference": -0.094, "mean_absolute_difference_as_percent_of_the_mean_size": 6.8, "mean_absolute_difference_in_changes_between_members_as_percent_of_their_mean_size": 3.5}, "LAK against r²SCAN": {"on_each_member's_sign": {"agree": 3, "disagree": 0}, "on_each_pair's_order": {"agree": 3, "disagree": 0}, "mean_difference": -0.0167, "mean_absolute_difference_as_percent_of_the_mean_size": 1.2, "mean_absolute_difference_in_changes_between_members_as_percent_of_their_mean_size": 1.1}, "HSE06 against r²SCAN": {"on_each_member's_sign": {"agree": 2, "disagree": 0}, "on_each_pair's_order": {"agree": 1, "disagree": 0}, "mean_difference": 0.0865, "mean_absolute_difference_as_percent_of_the_mean_size": 5.4, "mean_absolute_difference_in_changes_between_members_as_percent_of_their_mean_size": 14.5}}}, {"quantity": "the electrons' optical mass, in free electron masses", "methods_and_checks": ["Plane-wave PAW calculations in VASP 6.6.1 (our patched build) of ordered supercells with the undoped lattice, on r²SCAN's structures (with rVV10 in a layered host), with no spin–orbit coupling. Our own script unfolds their bands onto the host's. The masses missed our check against measured plasma energies: for 10 pairs of host and dopant, HSE06's median error was 32%, and the meta-GGAs' 19 to 34%. In HSE06, Mo in In₂O₃ got no mass, and counts as a miss. P in Ge was within 1%, Sn in In₂O₃ about 10% too light, C in GaAs 45% too heavy, and Nb in SrTiO₃ 65% too light. Two labs' masses for Al in ZnO themselves differ by a factor of 1.8. Between two shapes of cell, for 120 donors and acceptors in r²SCAN, the dopant's effect on the Fermi level differed by a median of 0.006 eV (2% of its depth), and for one in ten by over 0.04 eV (9%). Its effect on the mass differed by under 4% of the mass for nine in ten."], "members": [{"member": "3.12% of the Zn sites (7.7×10²⁰ cm⁻³)", "note": "It takes the site Zn 4a, beside 6 O.", "r²SCAN": 0.402, "TASK": 0.419, "LAK": 0.402}, {"member": "6.25% of the Zn sites (1.5×10²¹ cm⁻³)", "note": "It takes the site Zn 4a, beside 6 O.", "HSE06": 0.447, "r²SCAN": 0.477, "TASK": 0.492, "LAK": 0.472}, {"member": "12.5% of the Zn sites (3.1×10²¹ cm⁻³)", "note": "It takes the site Zn 4a, beside 6 O. In HSE06, r²SCAN, TASK and LAK a band edge isn't well defined.", "HSE06": 0.565, "r²SCAN": 0.616, "TASK": 0.644, "LAK": 0.601}], "agreement": {"margin": 0.05, "all methods": {"on_each_member's_sign": {"agree": 3, "disagree": 0}, "on_each_pair's_order": {"agree": 3, "disagree": 0}}, "TASK against r²SCAN": {"on_each_member's_sign": {"agree": 3, "disagree": 0}, "on_each_pair's_order": {"agree": 3, "disagree": 0}, "mean_difference": 0.02, "mean_absolute_difference_as_percent_of_the_mean_size": 4.0, "mean_absolute_difference_in_changes_between_members_as_percent_of_their_mean_size": 6.1}, "LAK against r²SCAN": {"on_each_member's_sign": {"agree": 3, "disagree": 0}, "on_each_pair's_order": {"agree": 3, "disagree": 0}, "mean_difference": -0.00667, "mean_absolute_difference_as_percent_of_the_mean_size": 1.3, "mean_absolute_difference_in_changes_between_members_as_percent_of_their_mean_size": 7.0}, "HSE06 against r²SCAN": {"on_each_member's_sign": {"agree": 2, "disagree": 0}, "on_each_pair's_order": {"agree": 1, "disagree": 0}, "mean_difference": -0.0405, "mean_absolute_difference_as_percent_of_the_mean_size": 7.4, "mean_absolute_difference_in_changes_between_members_as_percent_of_their_mean_size": 15.1}}}, {"quantity": "the electrons' optical mass over that of the undoped host's rigid bands with as many, less one, in %", "methods_and_checks": ["Plane-wave PAW calculations in VASP 6.6.1 (our patched build) of ordered supercells with the undoped lattice, on r²SCAN's structures (with rVV10 in a layered host), with no spin–orbit coupling. Our own script unfolds their bands onto the host's. Between two shapes of cell, for 120 donors and acceptors in r²SCAN, the dopant's effect on the Fermi level differed by a median of 0.006 eV (2% of its depth), and for one in ten by over 0.04 eV (9%). Its effect on the mass differed by under 4% of the mass for nine in ten."], "members": [{"member": "3.12% of the Zn sites (7.7×10²⁰ cm⁻³)", "note": "It takes the site Zn 4a, beside 6 O.", "r²SCAN": 1.0, "TASK": 1.0, "LAK": 1.0}, {"member": "6.25% of the Zn sites (1.5×10²¹ cm⁻³)", "note": "It takes the site Zn 4a, beside 6 O.", "HSE06": -1.0, "r²SCAN": 2.0, "TASK": 2.0, "LAK": 2.0}, {"member": "12.5% of the Zn sites (3.1×10²¹ cm⁻³)", "note": "It takes the site Zn 4a, beside 6 O. In HSE06, r²SCAN, TASK and LAK a band edge isn't well defined.", "HSE06": 1.0, "r²SCAN": 6.0, "TASK": 5.0, "LAK": 6.0}], "agreement": {"margin": 8.0, "all methods": {"on_each_member's_sign": {"agree": 0, "disagree": 0, "too_close_to_tell": 3}, "on_each_pair's_order": {"agree": 0, "disagree": 0, "too_close_to_tell": 3}}, "TASK against r²SCAN": {"on_each_member's_sign": {"agree": 0, "disagree": 0, "too_close_to_tell": 3}, "on_each_pair's_order": {"agree": 0, "disagree": 0, "too_close_to_tell": 3}, "mean_difference": -0.333, "mean_absolute_difference_as_percent_of_the_mean_size": null, "mean_absolute_difference_in_changes_between_members_as_percent_of_their_mean_size": null}, "LAK against r²SCAN": {"on_each_member's_sign": {"agree": 0, "disagree": 0, "too_close_to_tell": 3}, "on_each_pair's_order": {"agree": 0, "disagree": 0, "too_close_to_tell": 3}, "mean_difference": 0.0, "mean_absolute_difference_as_percent_of_the_mean_size": null, "mean_absolute_difference_in_changes_between_members_as_percent_of_their_mean_size": null}, "HSE06 against r²SCAN": {"on_each_member's_sign": {"agree": 0, "disagree": 0, "too_close_to_tell": 2}, "on_each_pair's_order": {"agree": 0, "disagree": 0, "too_close_to_tell": 1}, "mean_difference": -4.0, "mean_absolute_difference_as_percent_of_the_mean_size": null, "mean_absolute_difference_in_changes_between_members_as_percent_of_their_mean_size": null}}}, {"quantity": "the rise of the vertical absorption edge with electrons, at the undoped lattice, in eV", "methods_and_checks": ["Plane-wave PAW calculations in VASP 6.6.1 (our patched build) of ordered supercells with the undoped lattice, on r²SCAN's structures (with rVV10 in a layered host), with no spin–orbit coupling. Our own script unfolds their bands onto the host's. None of these functionals has the carriers' dynamical screening, which narrows a real doped crystal's gap, and only the hybrid has part of their exchange. The rise of the absorption edge, or of the Fermi level over the valence edge, missed our check: for 10 donors in oxides and GaN, HSE06's was always above the measured one, by a median of 0.24 eV, or 82%, and the meta-GGAs' by 0.23 to 0.29 eV. It had the right order in 39 of the 41 pairs of one lab's samples that differ by over 0.05 eV."], "members": [{"member": "3.12% of the Zn sites (7.7×10²⁰ cm⁻³)", "note": "It takes the site Zn 4a, beside 6 O.", "r²SCAN": 0.922, "TASK": 0.821, "LAK": 0.902}, {"member": "6.25% of the Zn sites (1.5×10²¹ cm⁻³)", "note": "It takes the site Zn 4a, beside 6 O.", "HSE06": 1.237, "r²SCAN": 1.351, "TASK": 1.223, "LAK": 1.336}, {"member": "12.5% of the Zn sites (3.1×10²¹ cm⁻³)", "note": "It takes the site Zn 4a, beside 6 O. In HSE06, r²SCAN, TASK and LAK a band edge isn't well defined."}], "agreement": {"margin": 0.03, "all methods": {"on_each_member's_sign": {"agree": 2, "disagree": 0}, "on_each_pair's_order": {"agree": 1, "disagree": 0}}, "TASK against r²SCAN": {"on_each_member's_sign": {"agree": 2, "disagree": 0}, "on_each_pair's_order": {"agree": 1, "disagree": 0}, "mean_difference": -0.114, "mean_absolute_difference_as_percent_of_the_mean_size": 10.1, "mean_absolute_difference_in_changes_between_members_as_percent_of_their_mean_size": 6.3}, "LAK against r²SCAN": {"on_each_member's_sign": {"agree": 2, "disagree": 0}, "on_each_pair's_order": {"agree": 1, "disagree": 0}, "mean_difference": -0.0175, "mean_absolute_difference_as_percent_of_the_mean_size": 1.5, "mean_absolute_difference_in_changes_between_members_as_percent_of_their_mean_size": 1.2}}}, {"quantity": "the lattice's mean linear strain over the dopants' density, in Å³", "methods_and_checks": ["r²SCAN in VASP 6.6.1 (our patched build): the stress of an ordered supercell, relaxed at the undoped lattice, over the host's stiffness. Against measured lattices, for 17 dopants in Si, Ge, diamond, GaAs, GaSb and two oxides, the median error in the strain over the dopants' density was 0.25 Å³, or 9%, with every sign right, which passed our check. In those oxides, Nb's in SrTiO₃ was 1% too large, and Sn's in In₂O₃ 37% too small. It has no layered host."], "members": [{"member": "3.12% of the Zn sites (7.7×10²⁰ cm⁻³)", "note": "It takes the site Zn 4a, beside 6 O.", "r²SCAN": -0.05}, {"member": "6.25% of the Zn sites (1.5×10²¹ cm⁻³)", "note": "It takes the site Zn 4a, beside 6 O.", "r²SCAN": -0.09}, {"member": "12.5% of the Zn sites (3.1×10²¹ cm⁻³)", "note": "It takes the site Zn 4a, beside 6 O. In HSE06, r²SCAN, TASK and LAK a band edge isn't well defined.", "r²SCAN": -0.09}]}]}